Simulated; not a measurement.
{"material": "amorphous Si₆₂Al₁₈P₁₃Mg₇ oxide", "nominal_atomic_percent": {"Al": 6.2, "Mg": 2.41, "O": 65.58, "P": 4.48, "Si": 21.34}, "how_its_cells_were_made": "The learned potential PET-MAD-S 1.6 cooled 6 melts of about 99 atoms (starting temperature 4000 to 4400 K) at 87 to 97 K/ps, with its pressure corrected to DFT's, to 45% of their starting temperature, and then to 300 K in a few ps. VASP, in r²SCAN+rVV10 without spin, then relaxed each glass's atoms and volume at 0 K. Springs kept the hot anions from pairing. So fast a quench leaves more disorder than a real glass has, and the composition may really crystallise or unmix.", "cell": "Number 3 of 6. One cell's values scatter about the glass's.", "atoms_in_the_cell": {"Al": 6, "Mg": 2, "O": 65, "P": 4, "Si": 22}, "structure": {"method": "A learned potential's quench, last relaxed in r²SCAN+rVV10 by our DFT code.", "cubic_cell_side_angstrom": 11.313, "positions_angstrom": {"Al": [[6.33, 7.01, 8.88], [2.91, 3.67, 5.26], [0.82, 4.25, 2.78], [6.26, 0.99, 10.33], [3.75, 10.27, 2.81], [2.47, 4.71, 7.65]], "Mg": [[3.09, 11.06, 5.47], [9.31, 6.2, 7.42]], "O": [[4.12, 0.36, 3.83], [11.03, 10.83, 3.71], [8.25, 5.31, 3.88], [6.05, 6.61, 10.51], [5.77, 4.52, 0.86], [8.84, 0.91, 2.91], [5.62, 8.52, 8.24], [10.41, 10.77, 7.01], [0.58, 5.83, 1.99], [10.42, 6.58, 4.02], [3.22, 8.16, 8.39], [9.4, 2.39, 9.31], [7.2, 8.54, 1.42], [1.41, 6.0, 7.85], [5.18, 6.92, 1.71], [4.84, 2.63, 2.48], [1.63, 0.78, 6.1], [10.39, 5.87, 8.98], [8.38, 1.03, 7.42], [8.02, 9.76, 7.37], [3.64, 4.96, 6.35], [8.68, 11.1, 5.14], [4.4, 7.47, 6.31], [0.43, 9.01, 5.44], [2.7, 3.57, 0.11], [8.1, 6.77, 6.02], [9.36, 9.36, 9.62], [3.28, 4.4, 9.17], [10.17, 8.23, 7.41], [5.7, 5.77, 7.83], [1.88, 4.31, 4.11], [3.65, 5.83, 11.22], [0.24, 2.64, 10.79], [7.43, 3.12, 2.43], [6.47, 1.41, 4.15], [8.57, 2.7, 4.83], [5.88, 5.55, 5.15], [1.33, 5.37, 10.4], [0.98, 7.81, 9.73], [5.04, 9.17, 3.03], [4.65, 0.32, 10.23], [2.5, 10.05, 10.12], [1.17, 9.62, 7.89], [10.75, 2.36, 6.29], [9.29, 10.02, 0.76], [2.24, 1.06, 11.29], [9.72, 7.51, 1.64], [6.3, 2.0, 0.37], [1.1, 2.76, 1.92], [4.2, 2.57, 5.06], [0.53, 8.41, 2.85], [2.3, 10.0, 3.87], [9.9, 4.8, 5.73], [10.4, 0.28, 10.31], [4.06, 9.91, 6.74], [8.03, 7.33, 8.61], [3.57, 10.52, 1.14], [8.88, 9.48, 3.2], [8.45, 3.45, 7.34], [6.86, 7.48, 3.72], [1.88, 3.26, 6.79], [6.86, 2.22, 8.99], [7.7, 11.3, 10.29], [0.54, 1.62, 8.45], [10.41, 4.13, 3.38]], "P": [[8.21, 2.25, 8.35], [4.35, 8.61, 7.4], [9.74, 5.21, 4.18], [2.74, 4.81, 10.54]], "Si": [[11.04, 7.07, 2.5], [6.02, 8.07, 2.47], [5.26, 5.97, 0.41], [8.76, 8.84, 1.71], [3.32, 11.16, 11.02], [1.96, 8.94, 9.12], [7.26, 6.37, 4.77], [4.98, 5.92, 6.43], [7.83, 2.03, 3.54], [11.25, 9.38, 6.91], [9.45, 3.21, 6.02], [8.84, 10.96, 6.7], [6.07, 3.07, 1.5], [4.9, 1.77, 3.86], [0.9, 1.9, 6.89], [10.86, 1.69, 9.72], [0.57, 6.3, 9.2], [9.4, 10.92, 3.7], [0.75, 9.59, 3.94], [9.11, 10.63, 10.59], [1.54, 2.42, 0.44], [8.81, 8.68, 8.29]]}}, "density": {"method": "The volume that VASP's r²SCAN+rVV10 gave after the learned potential's quench.", "known_error": "It was 4% from the measured density (root mean square) in 45 oxide glasses and dense films.", "g_per_cm3": 2.29}, "thermal_conductivity": {"method": "Calculated by the harmonic theory of Allen and Feldman, in r²SCAN+rVV10 without spin, by our plane-wave PAW DFT code. That relaxed the cell's atoms again at its volume, to 0.003 eV/Å, and found its force constants by perturbation theory, at 500 eV and Γ. They were interpolated to 4×4×4 wavevectors, with the long-ranged forces of the Born charges. A mode's diffusivity sums its couplings to the others by the heat flux, and we gave that sum's delta function a Gaussian's standard deviation of 1.5 meV, which is four spacings of the lower half of the modes. The modes have Bose–Einstein statistics, and the structure is frozen at every temperature. Anharmonicity, the long free paths of sound waves, any electrons' heat and a film's interfaces are left out.", "known_error": "It usually reads low, and it failed its check on films. For about 55 bulk oxide glasses at room temperature, it gave a median 0.8 of the measured value, and 0.65 to 1.1 for eight in ten. About a quarter of those were measured as diffusivities, which we multiplied by our own heat capacities. For 19 oxide and nitride films the median was 0.8 too, but that range was 0.5 to 1.6, and it predicted the changes between one laboratory's films no better than assuming none. In–Zn and In–Ga–Zn oxides read 0.45 to 0.75, and no oxide of Hf or Zr could be checked. Other temperatures are nearly unchecked, and the cold values can be much lower still, as Si₃N₄'s was at 100 K.", "at_300_k_w_per_m_k": 0.965, "along_x_y_and_z_at_300_k_w_per_m_k": [1.02, 0.881, 0.996], "by_temperature_w_per_m_k": {"100 K": 0.499, "150 K": 0.681, "200 K": 0.807, "250 K": 0.897, "300 K": 0.965, "400 K": 1.06, "500 K": 1.12, "600 K": 1.16}}, "dielectric_response": {"method": "Perturbation theory in r²SCAN+rVV10 by our DFT code, on a shifted 2×2×2 mesh, with the ions' part from the harmonic modes at Γ. One soft mode can dominate that part in a cell.", "known_error": "These weren't themselves checked against measurements. In 356 oxide cells both constants were a median 2% above those of a method in VASP, whose static constant erred by about 25% against measured oxides. That one was 1.6 to 1.8 times too high for five of nine films with much La or Zr, and only 0.4 to 0.6 of the four highest measured constants, those of Nb₂O₅, SrTa₂O₆, LaLuO₃ and a bismuth borate.", "electronic_dielectric_constant": 2.19, "static_dielectric_constant": 4.24, "mean_born_charges_e": {"Al": 2.68, "Mg": 2.06, "O": -1.6, "P": 3.42, "Si": 3.19}}, "run_times": ["r²SCAN+rVV10 relaxation, perturbation theory with a field and Allen–Feldman sums in our DFT code (99 atoms): 407 s on 16 vCPUs (AMD EPYC)."]}